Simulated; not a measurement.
{"title": "NH₃ forming from NH₂ and a neighbouring NH, on bare β-Mo₂N(001) (after 3 HBr)", "sort": "an anion's removal by a neighbour's proton", "process": "chemical etching, by neutral molecules or atoms in a vacuum, with no ions, light or solvent", "equation": "*NH₂ + *NH → *N + NH₃(g)", "notation": "A star marks an atom that is bound to the rest of the solid, a dot a dangling bond, and (g) one molecule or atom in the gas.", "surface": "bare β-Mo₂N(001). The surface had already been through *Mo + *N + HBr(g) → *Mo–Br + *N–H. Then came *Mo + *NH + HBr(g) → *Mo–Br + *NH–H. Then came *Mo + *N + HBr(g) → *Mo–Br + *N–H. Each earlier step gave the lowest such product that a search found, whatever its barrier. Their halogens were then tried in other places nearby, which gave no form over 0.1 eV lower.", "series": [{"series": "An anion takes a neighbour's proton and leaves (the earlier steps: 3 × HBr)", "what_changes": "the surface and its site", "here": "bare β-Mo₂N(001); NH₂"}], "method": {"slab": "The slab was cut from the bulk crystal, with 4 atomic layers. The lowest 2 are held at the bulk's places. The best arrangements from annealing with the learned potential PET-MAD-S were at most 0.01 eV lower in DFT. For this record DFT relaxed all but the 48 held atoms of the slab's 102 (Mo₆₄N₃₂H₃Br₃), in a periodic cell of 12.01 by 12.01 Å at 90° (1.44 nm²) that is 22.5 Å high.", "dft": "Plane-wave PAW DFT, with a cutoff of 510 eV (around which the plane waves fade out), a 3×3 mesh of k-points centred on Γ, Gaussian smearing of 0.2 eV and a dipole correction. Each gas is one molecule in a box, at the same cutoff. Structures were converged on r²SCAN+rVV10's own forces, to 0.03 eV/Å unless a doubt says otherwise, by our optimiser, in which a learned potential only chooses the next point. Each energy is then a single point with a search for lower electronic states, magnetic ones included. The values in rev-vdW-DF2 and RPBE are such single points on r²SCAN+rVV10's structures, and not those methods' own minima or saddles. RPBE has no dispersion term, so can put a state that dispersion binds, as it does a large adsorbed molecule, far too high.", "search": "Paths were searched with the potential PET-MAD (PET-MAD-S 1.6, learned from r²SCAN without spin), with D3(BJ) added. From 1 choice of reacting atoms it relaxed 100 poses with the bonds half made, tried to climb from 6 of them to saddles, and drove the bonds from 10 other starts, and found 16 paths, repeats included. 4 of the lowest paths were then tried in DFT. The record gives the lowest, preferring those without side reactions. Each saddle has a negative curvature in DFT, and was followed down on both sides. A lower path, or another reaction altogether, may exist. Beside those counts, a second search from 26 new starts, with another learned potential, offered DFT two further paths. The lowest product was also sought by a second search, from new starts.", "zero_point_terms": "They are harmonic, from the vibrations of 14 atoms at and around the reacting bonds, with all the others held."}, "known_errors": ["This sort of step hasn't been checked against measurements. Where 17 saddles from the same search were set against experiments, mostly for small molecules on silicon and metals, r²SCAN+rVV10's energy from the gas was off by 0.38 eV on average (70% of their mean size), and too low in 16. In a related check of 14 measured bonds of H, O, Cl and I atoms to metals, r²SCAN+rVV10 overbound by a mean 12% (28% in the four with a halogen), where RPBE erred by 5%.", "In a random 44 steps with a whole barrier, a harder search from another seed moved that by a mean 0.04 eV (3%), and lowered no highest saddle by over 0.05 eV, but in two it found only a barrier 0.3 or 0.5 eV (5 or 48%) higher. Of eight with a partial or stray path, it lowered one by 1.05 eV (75% of those barriers' mean). Of 11 with no barrier, it gave a saddle in one. ", "Energies are electronic ones, extrapolated to no smearing, with no zero-point, thermal or entropy terms and no spin–orbit coupling. They hold for this slab and coverage, and the slab's size wasn't varied for this case.", "A surface that earlier steps prepared may not be in its lowest form. "], "doubts": ["Some of these results are doubtful; see the notes after them."], "reacting_bonds": {"mechanism_searched": "A proton moves from NH to NH₂, which leaves as NH₃.", "site_and_mechanism": "directly", "bonds_to_form": ["N81–H102"], "bonds_to_break": ["N84–H102"], "bonds_free_to_break_or_stay": ["N81–Mo80", "N81–Mo93"]}, "outcome": "One saddle was found on the path. Once what leaves is taken away, Br101 moves by 1.6 Å and bonds to Mo80. No path with both motions was calculated, and one may rise higher.", "values": [{"quantity": "barrier", "definition": "The energy of the saddle less that of the surface before the step.", "eV": {"r²SCAN+rVV10": 1.83, "rev-vdW-DF2": 1.76, "RPBE": 1.75}, "agreement": "The slab's 2 methods with dispersion span 0.07 eV, or 4% of r²SCAN+rVV10's value.", "zero_point_term_to_add_eV": {"r²SCAN+rVV10": -0.16}}, {"quantity": "reverse barrier", "definition": "The energy of the saddle less that of the path's end.", "eV": {"r²SCAN+rVV10": 1.51, "rev-vdW-DF2": 1.48, "RPBE": 1.55}, "agreement": "The slab's 2 methods with dispersion span 0.03 eV, or 2% of r²SCAN+rVV10's value.", "zero_point_term_to_add_eV": {"r²SCAN+rVV10": -0.2}}, {"quantity": "reaction energy", "definition": "The energy of the products apart less that of the surface before the step. It's negative where the step releases energy. The surface after was relaxed from this path's end, and may not be in its lowest form.", "eV": {"r²SCAN+rVV10": 1.5, "rev-vdW-DF2": 1.33, "RPBE": 0.67}, "agreement": "The slab's 2 methods with dispersion agree on the sign, and span 0.17 eV, or 11% of r²SCAN+rVV10's value. RPBE, without dispersion, has the same sign as r²SCAN+rVV10.", "zero_point_term_to_add_eV": {"r²SCAN+rVV10": -0.08}}, {"quantity": "reaction energy before anything leaves", "definition": "The energy of the path's end less that of the surface before the step.", "eV": {"r²SCAN+rVV10": 0.32, "rev-vdW-DF2": 0.29, "RPBE": 0.2}, "agreement": "The slab's 2 methods with dispersion agree on the sign, and span 0.03 eV, or 9% of r²SCAN+rVV10's value. RPBE, without dispersion, has the same sign as r²SCAN+rVV10.", "zero_point_term_to_add_eV": {"r²SCAN+rVV10": 0.05}}, {"quantity": "desorption energy of what leaves", "definition": "The energy of the products apart less that of the path's end. It includes the surface's relaxation afterwards, and no barrier to it was searched for.", "eV": {"r²SCAN+rVV10": 1.18, "rev-vdW-DF2": 1.05, "RPBE": 0.48}, "agreement": "The slab's 2 methods with dispersion agree on the sign, and span 0.13 eV, or 11% of r²SCAN+rVV10's value. RPBE, without dispersion, has the same sign as r²SCAN+rVV10.", "zero_point_term_to_add_eV": {"r²SCAN+rVV10": -0.13}}], "rate_constants": {"about": "log₁₀ of rates in s⁻¹ over one saddle at one site, by harmonic transition-state theory. Each takes its method's energies, and r²SCAN+rVV10's quantum vibrations of the atoms that the zero-point terms cover, with those under 50 cm⁻¹ raised to that. The spread is that of the methods with dispersion. It isn't the whole error, since tunnelling, other paths, anharmonic motion and the other atoms' entropy are left out. None is given where a barrier is too low for the theory, or from a molecule that the method binds by under 3kT. They haven't been checked against measurements, and aren't rates of growth or etching.", "tables": [{"of": "From the surface before the step over the saddle.", "rates": [{"celsius": 25, "log10_per_second": {"r²SCAN+rVV10": -15.4, "rev-vdW-DF2": -14.3, "RPBE": -14.1}, "spread_in_decades": 1.1}, {"celsius": 250, "log10_per_second": {"r²SCAN+rVV10": -3.1, "rev-vdW-DF2": -2.4, "RPBE": -2.3}, "spread_in_decades": 0.7}, {"celsius": 600, "log10_per_second": {"r²SCAN+rVV10": 3.6, "rev-vdW-DF2": 4.0, "RPBE": 4.0}, "spread_in_decades": 0.4}]}, {"of": "Backwards from the path's end over the saddle.", "rates": [{"celsius": 25, "log10_per_second": {"r²SCAN+rVV10": -9.4, "rev-vdW-DF2": -8.8, "RPBE": -10.1}, "spread_in_decades": 0.6}, {"celsius": 250, "log10_per_second": {"r²SCAN+rVV10": 0.3, "rev-vdW-DF2": 0.6, "RPBE": -0.1}, "spread_in_decades": 0.3}, {"celsius": 600, "log10_per_second": {"r²SCAN+rVV10": 5.5, "rev-vdW-DF2": 5.7, "RPBE": 5.2}, "spread_in_decades": 0.2}]}]}, "notes": ["A separate search over sites and conformers found no product of this equation alone that lies more than 0.05 eV below this path's.", "In rev-vdW-DF2 the atoms' moments differ much from r²SCAN+rVV10's in the surface before the step, the saddle, the path's end and the surface after the step.", "In RPBE the atoms' moments differ much from r²SCAN+rVV10's in the surface before the step, the saddle, the path's end and the surface after the step."], "states": {"about": "All of these are r²SCAN+rVV10's, unless a key names another method. An atom's number is its place in the cell, and a bonded neighbour is any atom within about 1.3 times the sum of the covalent radii, which at a saddle can be a mere contact. Energies count from the surface before the step, with any arriving gas far away. An imaginary wavenumber is from DFT's curvature along a direction that the optimiser's model gave, so its size is a lower limit. Stiff vibrations are the harmonic ones above 1300 cm⁻¹, of the atoms around the reacting bonds alone. Atoms' moments are Hirshfeld's. Where a molecule has no bound empty level, its LUMO is a state of its box. A d band's centre is taken from 10 eV below the Fermi level to 5 eV above. The dipole is the whole cell's, and is positive where its positive end is on top.", "in_order": [{"state": "the surface before the step", "is": "a minimum", "energy_eV": 0.0, "lengths_Å": {"N81–H102": 3.31, "N84–H102": 1.03, "N81–Mo80": 2.16, "N81–Mo93": 2.2}, "stiff_vibrations_per_cm": [1523, 3326, 3408, 3508], "bonded_neighbours_Å": {"Mo80": "N81 2.16, N84 2.40, Mo72 2.53, Mo56 2.73, Mo51 2.79, Mo65 2.81, Mo94 3.29", "N81": "H98 1.02, H100 1.02, Mo80 2.16, Mo93 2.20", "N84": "H102 1.03, Mo89 2.16, Mo96 2.17, Mo75 2.22, Mo80 2.40", "Mo93": "N64 2.01, N88 2.10, N81 2.20, Br97 2.94, Mo77 3.15", "H102": "N84 1.03"}, "bader_charges_e": {"Mo80": 0.63, "N81": -1.27, "N84": -1.39, "Mo93": 1.06, "H102": 0.35}, "moments_muB": {"cell": -0.18, "Mo80": -0.01, "N81": 0.0, "N84": 0.0, "Mo93": -0.02, "H102": 0.0}, "work_function_eV": 3.87, "d_band_centres_from_the_fermi_level_eV": {"Mo80": -0.4, "Mo93": -0.55}, "cell's_moment_by_method_muB": {"r²SCAN+rVV10": 0.2, "rev-vdW-DF2": 0.0, "RPBE": 0.0}, "dipole_e_Å": 0.22}, {"state": "the path's start", "is": "a minimum", "energy_eV": 0.0, "lengths_Å": {"N81–H102": 3.31, "N84–H102": 1.03, "N81–Mo80": 2.16, "N81–Mo93": 2.2}}, {"state": "the saddle", "is": "a saddle", "energy_eV": 1.83, "lengths_Å": {"N81–H102": 1.53, "N84–H102": 1.16, "N81–Mo80": 2.12, "N81–Mo93": 3.46}, "angles_deg": {"N84–H102–N81": 151, "Mo80–N81–H102": 75, "Mo93–N81–H102": 123}, "imaginary_wavenumber_per_cm": 769, "stiff_vibrations_per_cm": [1478, 1530, 3469, 3558], "bonded_neighbours_Å": {"Mo80": "N81 2.12, N84 2.48, Mo72 2.56, Mo56 2.57, Mo65 2.74, Mo93 3.02, Mo94 3.27", "N81": "H98 1.01, H100 1.01, Mo80 2.12", "N84": "H102 1.16, Mo75 2.09, Mo96 2.21, Mo89 2.22, Mo51 2.28, Mo80 2.48", "Mo93": "N64 2.00, N88 2.07, Br97 2.64, Mo80 3.02", "H102": "N84 1.16"}, "bader_charges_e": {"Mo80": 0.56, "N81": -1.26, "N84": -1.54, "Mo93": 0.89, "H102": 0.49}, "moments_muB": {"cell": -0.39, "Mo80": -0.03, "N81": 0.0, "N84": 0.0, "Mo93": -0.03, "H102": 0.0}, "work_function_eV": 4.08, "dipole_e_Å": 0.05, "other_bonds_since_the_reactants": "Mo51–N84, Mo77–Br97, Mo78–Br99 and Mo95–Br99 formed, and Mo76–Br97, Mo77–Br99 and Mo90–Br97 parted"}, {"state": "the path's end", "is": "a minimum", "energy_eV": 0.32, "lengths_Å": {"N81–H102": 1.02, "N84–H102": 2.82, "N81–Mo80": 2.25, "N81–Mo93": 3.51}, "stiff_vibrations_per_cm": [1598, 1630, 3412, 3512, 3537], "bonded_neighbours_Å": {"Mo80": "N84 2.24, N81 2.25, Mo72 2.61, Mo56 2.63, Mo65 2.72, Mo93 3.09, Mo94 3.30", "N81": "H98 1.01, H102 1.02, H100 1.02, Mo80 2.25", "N84": "Mo89 2.12, Mo75 2.12, Mo96 2.12, Mo51 2.18, Mo80 2.24", "Mo93": "N64 2.00, N88 2.07, Br97 2.66, Mo80 3.09", "H102": "N81 1.02"}, "bader_charges_e": {"Mo80": 0.56, "N81": -1.15, "N84": -1.49, "Mo93": 0.84, "H102": 0.4}, "moments_muB": {"cell": -0.4, "Mo80": -0.03, "N81": 0.0, "N84": 0.0, "Mo93": -0.02, "H102": 0.0}, "work_function_eV": 3.9, "dipole_e_Å": 0.19, "other_bonds_since_the_reactants": "Mo51–N84, Mo77–Br97, Mo78–Br99 and Mo95–Br99 formed, and Mo76–Br97, Mo77–Br99, Mo89–Br101 and Mo90–Br97 parted"}, {"state": "the surface after the step", "is": "a minimum", "bonded_neighbours_Å": {"Mo80": "N84 2.25, Mo56 2.62, Mo65 2.63, Mo72 2.71, Mo93 3.15, Br101 2.65", "N84": "Mo96 2.09, Mo89 2.10, Mo75 2.14, Mo51 2.19, Mo80 2.25", "Mo93": "N64 2.00, N88 2.09, Br97 2.63, Mo80 3.15"}, "bader_charges_e": {"Mo80": 0.49, "N84": -1.48, "Mo93": 0.86}, "moments_muB": {"cell": -0.28, "Mo80": -0.04, "N84": 0.0, "Mo93": -0.02}, "work_function_eV": 4.18, "cell's_moment_by_method_muB": {"r²SCAN+rVV10": 0.3, "rev-vdW-DF2": 0.0, "RPBE": 0.0}, "dipole_e_Å": -0.03, "other_bonds_since_the_reactants": "Mo51–N84, Mo77–Br97, Mo78–Br99, Mo80–Br101 and Mo95–Br99 formed, and Mo73–Br101, Mo76–Br97, Mo77–Br99, Mo89–Br101 and Mo90–Br97 parted"}, {"state": "the leaving gas", "is": "a molecule of NH₃", "lengths_Å": {"N81–H102": 1.01}, "stiff_vibrations_per_cm": [1669, 1669, 3474, 3591, 3592], "bonded_neighbours_Å": {"N81": "H98 1.01, H102 1.01, H100 1.01", "H102": "N81 1.01"}, "bader_charges_e": {"N81": -1.05, "H102": 0.35}, "homo_lumo_gap_eV": {"r²SCAN+rVV10": 6.23}}]}, "structures": {"about": "Positions in Å of the reacting groups and the atoms that hold them, with the vacuum along +z. The minima and saddles are r²SCAN+rVV10's. The slab is periodic in its plane, so two bonded atoms may be printed a cell apart.", "the path's start": "Mo51 3.05 8.98 10.10; Mo56 -0.02 12.04 10.29; N64 -1.49 10.54 10.12; Mo65 3.02 12.05 10.27; Mo72 0.02 9.04 10.29; Mo75 4.43 7.60 11.96; Mo77 -1.41 13.54 11.86; Mo80 1.44 10.39 11.90; N81 0.03 10.42 13.54; N84 3.00 8.94 13.00; N88 -3.07 8.87 12.38; Mo89 4.27 10.45 12.12; Mo93 -1.66 10.41 12.12; Mo94 1.73 13.66 12.12; Mo96 1.61 7.56 12.07; Br97 -3.37 11.83 14.04; H98 0.06 9.63 14.18; H100 0.04 11.28 14.08; H102 2.98 8.99 14.03", "the saddle": "Mo51 2.99 8.98 10.26; Mo56 -0.01 12.03 10.31; N64 -1.49 10.52 10.09; Mo65 3.02 12.05 10.28; Mo72 -0.02 9.01 10.31; Mo75 4.54 7.47 11.98; Mo77 -1.54 13.42 11.88; Mo80 1.38 10.51 11.83; N81 1.29 10.10 13.91; N84 3.20 8.97 12.53; N88 -3.08 8.94 12.42; Mo89 4.57 10.67 12.11; Mo93 -1.63 10.37 12.08; Mo94 1.72 13.74 12.13; Mo96 1.62 7.49 12.05; Br97 -1.77 12.03 14.13; H98 0.53 9.52 14.24; H100 1.43 10.85 14.58; H102 2.54 9.35 13.40", "the path's end": "Mo51 3.01 8.98 10.19; Mo56 0.00 12.01 10.33; N64 -1.48 10.53 10.09; Mo65 3.02 12.04 10.31; Mo72 -0.01 9.01 10.31; Mo75 4.52 7.50 11.95; Mo77 -1.54 13.41 11.87; Mo80 1.46 10.47 11.89; N81 1.22 10.45 14.13; N84 3.08 9.00 12.37; N88 -3.10 8.94 12.42; Mo89 4.53 10.52 12.06; Mo93 -1.62 10.36 12.08; Mo94 1.72 13.76 12.15; Mo96 1.60 7.52 12.04; Br97 -1.77 12.02 14.15; H98 0.70 9.62 14.42; H100 0.70 11.26 14.46; H102 2.13 10.45 14.60"}, "notes_on_the_results": {"doubts": ["In r²SCAN+rVV10 this slab is slightly lower with weak magnetic moments, which may be an artefact of the functional.", "By the saddle, Mo78–Br99 and Mo95–Br99 formed too. The equation doesn't show that, and the energies include it.", "The program warned of the electronic state or energy of the path's end (unconfirmed state).", "The program warned of the electronic state or energy of the surface after the step (unconfirmed state)."]}, "run_times": ["search for the lowest product with the learned potential PET-MAD and D3(BJ), 4 runs (98 to 102 atoms): 290 to 530 s each on 16 vCPUs (AMD EPYC).", "r²SCAN+rVV10 relaxation, with the learned potential PET-MAD choosing the steps (96 atoms): 203 s on 16 vCPUs (AMD EPYC).", "r²SCAN+rVV10 single point, with a search for lower electronic states (96 atoms): 5,245 s on 16 vCPUs (Intel Xeon).", "r²SCAN+rVV10 relaxation of a molecule in the DFT code, with the learned potential PET-MAD choosing the steps, 3 runs (2 to 4 atoms): 11 to 21 s each on 8 vCPUs (AMD EPYC, AMD EPYC 9755).", "r²SCAN+rVV10 single point of a molecule in the DFT code, with a search for lower electronic states, 3 runs (2 to 4 atoms): 13 to 21 s each on 8 vCPUs (AMD EPYC, AMD EPYC 9755).", "r²SCAN+rVV10 relaxation, with the learned potential PET-MAD choosing the steps, 16 runs (98 to 102 atoms): 1,011 to 3,240 s each on 32 vCPUs (AMD EPYC, AMD EPYC 9755, Intel Xeon, Intel Xeon 6975P-C).", "r²SCAN+rVV10 single point, with a search for lower electronic states, 19 runs (98 to 102 atoms): 1,153 to 5,063 s each on 32 vCPUs (AMD EPYC, AMD EPYC 9755, Intel Xeon, Intel Xeon 6975P-C).", "relaxations with the learned potential PET-MAD and D3(BJ), 3 runs (98 to 102 atoms): 161 to 632 s each on 8 vCPUs (AMD EPYC, Intel Xeon).", "search for the step's paths with the learned potential PET-MAD and D3(BJ) (102 atoms): 922 s on 16 vCPUs (AMD EPYC).", "starts for a second search with the learned potential PET-MAD and D3(BJ) (102 atoms): 337 s on 8 vCPUs (AMD EPYC).", "searches for saddles and their ends with a learned potential, and not DFT (102 atoms): 27 s on one shared H100.", "single points on a second search's paths with the learned potential PET-MAD and D3(BJ) (102 atoms): 171 s on 4 vCPUs (Intel Xeon).", "r²SCAN+rVV10 search for saddles and their ends in the DFT code, with the learned potential PET-MAD choosing the steps (102 atoms): 15,202 s on 32 vCPUs (AMD EPYC 9755).", "first guesses at the step's saddles with the learned potential PET-MAD and D3(BJ) (102 atoms): 316 s on 16 vCPUs (AMD EPYC).", "relaxations with a learned potential, and not DFT (98 atoms): 12 s on one shared H100.", "checks of the proposed structures with the learned potential PET-MAD and D3(BJ) (102 atoms): 58 s on 8 vCPUs (Intel Xeon).", "rev-vdW-DF2 single point of a molecule in the DFT code, with a search for lower electronic states (4 atoms): 12 s on 8 vCPUs (AMD EPYC).", "RPBE single point of a molecule in the DFT code, with a search for lower electronic states (4 atoms): 9 s on 8 vCPUs (AMD EPYC).", "rev-vdW-DF2 single point, with a search for lower electronic states (102 atoms): 391 s on 32 vCPUs (AMD EPYC 9755).", "RPBE single point, with a search for lower electronic states (102 atoms): 451 s on 32 vCPUs (Intel Xeon 6975P-C).", "rev-vdW-DF2 single points on 3 structures in the DFT code, with a search for lower electronic states (102 atoms): 1,328 s on 32 vCPUs (AMD EPYC 9755).", "RPBE single points on 3 structures in the DFT code, with a search for lower electronic states (102 atoms): 1,433 s on 32 vCPUs (AMD EPYC 9755).", "r²SCAN+rVV10 force constants by finite differences in the DFT code, 4 runs (98 to 102 atoms): 5,141 to 7,891 s each on 32 vCPUs (AMD EPYC 9755, Intel Xeon 6975P-C).", "r²SCAN+rVV10 force constants by finite differences in the DFT code (4 atoms): 50 s on 8 vCPUs (AMD EPYC)."]}